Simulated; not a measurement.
{"formula": "Mg2NiGe2", "space_group": "C2/m", "property": "electric field gradients and quadrupole couplings", "method": {"name": "r²SCAN", "program": "our DFT code", "known_error": "In our tests on 74 crystals, 83 quadrupole couplings of various elements lay typically 10% from the measured ones, and within 25% four times in five, though small ones can be far off."}, "notes": ["The gradients are for atoms at rest. Vzz is the tensor's principal value of largest size. A coupling is the size of eQVzz/h, for the isotope's tabulated quadrupole moment Q (Stone, IAEA, INDC(NDS)-0833, 2021). A site's number counts its element's sites in the structure's order.", "The gradient at Ni is less sure than the known error says. In our repeats of gradients over 0.3 × 10²¹ V/m² that passed our other checks, our DFT code's and VASP's sizes differed by over a quarter at 17 of 48 sites of Ni and 12 of 44 of Ir, against 4% of all others."], "caution": "Some of these results are doubtful; see the notes after them.", "values": {"sites": {"Mg1": {"Vzz_1e21_V_per_m2": 0.51, "asymmetry": 1.0, "isotope": "25Mg", "quadrupole_coupling_size_MHz": 2.46, "highest_NQR_line_MHz": 0.652}, "Mg2": {"Vzz_1e21_V_per_m2": 0.54, "asymmetry": 0.11, "Vzz_axis": "along b", "isotope": "25Mg", "quadrupole_coupling_size_MHz": 2.59, "highest_NQR_line_MHz": 0.774}, "Ni": {"Vzz_1e21_V_per_m2": 2.34, "asymmetry": 0.43, "isotope": "61Ni", "quadrupole_coupling_size_MHz": 9.17, "highest_NQR_line_MHz": 4.72}, "Ge1": {"Vzz_1e21_V_per_m2": -7.53, "asymmetry": 0.61, "isotope": "73Ge", "quadrupole_coupling_size_MHz": 35.7, "highest_NQR_line_MHz": 5.77}, "Ge2": {"Vzz_1e21_V_per_m2": -6.48, "asymmetry": 0.81, "isotope": "73Ge", "quadrupole_coupling_size_MHz": 30.7, "highest_NQR_line_MHz": 4.84}}}, "structure": {"cell": {"a": 9.656, "b": 4.084, "c": 9.574, "beta": 117.2}, "sites": [["Mg", "4i", 0.0037, 0, 0.3297], ["Mg", "4i", 0.1877, 0, 0.1096], ["Ni", "4i", 0.2776, 0, 0.6482], ["Ge", "4i", 0.3503, 0, 0.4364], ["Ge", "4i", 0.4788, 0, 0.1211]], "relaxed_in": "r²SCAN", "starting_structure": "a calculated one from the Alexandria database"}, "ground_state": {"method": "r²SCAN", "program": "our DFT code", "energy_above_hull_meV_per_atom": 37, "magnetic_order": "none"}, "notes_on_the_results": {"notes": ["At Ni, Ge1 and Ge2, a coarser mesh of k-points may change the gradient by up to a quarter, or by 0.04 × 10²¹ V/m² where it is small.", "Where the asymmetry is near 1, Vzz's sign and axis say little."]}, "run_times": {"this_property": ["Our DFT code, r²SCAN single point with electric field gradients, 2 runs (10 atoms): 21 s (1,200 k-points) and 34 s (2,400 k-points) on 16 vCPUs (AMD EPYC)."]}}